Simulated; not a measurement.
{"formula": "Ag3VO4", "space_group": "Pmn2_1", "property": "refractive index and optical absorption", "method": {"name": "r²SCAN by independent particles, moved to HSE06's gap, without excitons, local fields, phonons or spin–orbit coupling", "program": "dft", "known_error": "In our tests on 54 crystals with direct gaps over 1.2 eV, it missed the refractive index measured below the gap by 3% on average, while Abbe numbers were about a quarter too high, and absorption near the edge was often only half the measured."}, "notes": ["The onsets share the error of HSE06's gap. In our tests on 25 oxides of early transition metals to which it gave 2 to 4 eV, HSE06 missed the measured gap, mostly an edge of absorption, by 0.4 eV on average, and was usually too wide.", "The remaining notes are on the crystal's structure and ground state.", "r²SCAN puts Cu's and Ag's filled d levels too high, so such a compound's gap is typically 0.8 to 1.5 eV too narrow, and can close."], "caution": "The crystal's structure or ground state is in some doubt; see the notes after the results.", "structure": {"cell": {"a": 6.806, "b": 5.548, "c": 6.217}, "sites": [["Ag", "2a", 0, 0.3188, 0], ["Ag", "4b", 0.2084, 0.7983, -0.0068], ["V", "2a", 0, 0.6734, 0.4461], ["O", "2a", 0, 0.3769, 0.3603], ["O", "2a", 0, 0.678, 0.7192], ["O", "4b", 0.2101, 0.8174, 0.3522]], "relaxed_in": "r²SCAN", "starting_structure": "a calculated one from the Open Quantum Materials Database"}, "values": {"refractive_index_at_long_wavelengths": 2.26, "electronic_permittivity": 5.12, "refractive_index_at_589_nm": 2.39, "refractive_index_at_589_nm_by_polarisation": {"along a": 2.4, "along b": 2.34, "along c": 2.44}, "birefringence_at_long_wavelengths": 0.075, "birefringence_at_589_nm": 0.106, "abbe_number": null, "onset_of_direct_absorption_at_1_per_μm_eV": 2.72, "onset_above_band_gap_eV": 0.62, "onset_of_direct_absorption_at_10_per_μm_eV": 3.75, "direct_absorption_at_589_nm_per_μm": 0, "efficiency_of_an_ideal_solar_cell_0.5_μm_thick_by_direct_absorption_percent": 6.6}, "ground_state": {"method": "r²SCAN", "program": "dft", "energy_above_hull_meV_per_atom": 21, "magnetic_order": "none"}, "notes_on_the_results": {"notes": ["Every transition is moved up by 1.01 eV, which makes the least direct gap 2.14 eV, as in HSE06. The band gap in HSE06 is 2.10 eV, and without phonons nothing is absorbed between the two.", "The transition across r²SCAN's least direct gap, at Γ, is forbidden or nearly so: its Kane energy 2|p|²/m is under 0.01 eV. The first transition at that point whose mean Kane energy is 1 eV or more lies 2.32 eV higher.", "Direct absorption that is under 1 per μm, but can still matter in a thick piece, begins at the least direct gap of 2.14 eV.", "Some polarisation reaches 1 per μm at 2.70 eV, and at 2.94 eV all of them do, a spread of 0.24 eV. By axis, it is first reached at 2.72 eV along a, 2.94 eV along b and 2.70 eV along c.", "Up to 9 eV, the mean ε₂, smoothed by 0.1 eV, has peaks of 6.3 at 4.4 eV, 4.7 at 5.8 eV and 4.4 at 7.3 eV.", "The mean index rises by 0.1353 from 656 to 486 nm, for an Abbe number of 10.3, which doesn't count, since the crystal absorbs at or near those wavelengths.", "Sunlight (AM1.5G) offers 12.5 mA/cm² above the band gap of 2.10 eV, of which a film 500 nm thick on a mirror, with no reflection at its front, absorbs 4.1. With only the radiative loss of a perfect absorber with that gap, a film's efficiency would be 6.6%.", "The remaining notes are on the crystal's structure and ground state.", "The crystal's relaxation moved far from the starting structure.", "The crystal lies 21 meV per atom above another structure of this formula, a measured one (COD 4001677) in space group C2/c."]}, "run_times": {"this_property": ["HSE06 single point with band energies (16 atoms, 64 k-points, bands at 1 k-point): 26 s on 16 vCPUs (AMD EPYC).", "r²SCAN single point with independent-particle optics (16 atoms, 72 k-points, 36-point k-mesh for the optics, 154 bands, k·p interpolation between the k-points): 75 s on 4 vCPUs (AMD EPYC).", "r²SCAN single point with independent-particle optics (16 atoms, 72 k-points, 1 k-point for the optics, 32 empty bands): 36 s on 4 vCPUs (AMD EPYC).", "Together these used 14 vCPU-minutes."]}}